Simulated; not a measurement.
{"formula": "Sc5CAs2", "space_group": "Pbam", "property": "plasma frequency and Fermi velocity", "method": {"name": "r²SCAN", "program": "The DFT code and BoltzTraP2 26.3.1", "known_error": "In our tests on 28 metals, its plasma frequencies missed the measured ones by 13% in the median and were mostly too high, most of all in the magnets Fe and FeSn, at 1.7 and 2.6 times the measured."}, "notes": ["BoltzTraP2 interpolated the bands from 2232 irreducible k-points. The sums over the Fermi surface are at 300 K, without spin–orbit coupling. The plasma frequency is Drude's, unscreened. All electrons are taken to have one mean free path λ, which isn't calculated. Correlations that make electrons heavier are left out."], "values": {"plasma_frequency_eV": 2.1, "rms_fermi_velocity_1e5_m_per_s": 2.25, "resistivity_times_mean_free_path_1e-16_ohm_m2": 27.8, "lowest_plasma_frequency_eV": 1.44, "highest_plasma_frequency_eV": 2.7, "resistivity_times_mean_free_path_along_best_axis_1e-16_ohm_m2": 17.9, "resistivity_times_mean_free_path_along_worst_axis_1e-16_ohm_m2": 58.0}, "structure": {"cell": {"a": 7.336, "b": 10.535, "c": 3.744}, "sites": [["Sc", "2a", 0, 0, 0], ["Sc", "4g", 0.126, 0.3081, 0], ["Sc", "4h", 0.1784, 0.5608, 0.5], ["C", "2c", 0, 0.5, 0], ["As", "4h", 0.0863, 0.8253, 0.5]], "relaxed_in": "r²SCAN", "starting_structure": "a calculated one from the Alexandria database"}, "ground_state": {"method": "r²SCAN", "program": "dft", "energy_above_hull_meV_per_atom": 25, "magnetic_order": "none"}, "notes_on_the_results": {"notes": ["The plasma frequency is 2.70 eV along c, 1.97 along a and 1.44 along b, with a root mean square of 2.10. On their own k-mesh, these sums have 0.60 states per eV and atom at the Fermi level.", "The resistivity times λ is 17.9 × 10⁻¹⁶ Ω m² along c, 28.6 along a and 58.0 along b, with a harmonic mean of 27.8."]}, "run_times": {"this_property": ["r²SCAN single point with band energies, 10 runs (16 atoms, 162 k-points): from 11 s (bands at 140 k-points) to 66 s (bands at 1,116 k-points) on 16 vCPUs (AMD EPYC), summing to 5.8 min.", "BoltzTraP2, band interpolation and Boltzmann transport, 5 runs (16 atoms, 10 bands): from 2 s (60 irreducible k-points) to 23 s (2,232 irreducible k-points) on 4 vCPUs (AMD EPYC), summing to 36 s.", "Together these used 96 vCPU-minutes."]}}